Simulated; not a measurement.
{"formula": "Ta3Nb2", "space_group": "I4/mmm", "property": "relaxed structure and formation energy", "method": {"name": "r²SCAN", "program": "dft", "known_error": "On alloys and other crystals with few anions or none in our tests, it missed measured formation enthalpies by 0.05 eV per atom and volumes by 1.5% on average. Its competing phases and elements may have used one too. Put on one zero, their energies agreed within 0.13 meV per atom in nine of ten, but about one magnetic run in fifty ended in another state."}, "notes": ["A learned potential took the relaxation's first steps, and DFT finished it. No distortion of lower symmetry was looked for, except any that an order of spins or orbitals brings, so the crystal may be unstable against one.", "The values with spin–orbit coupling rest on a further run, with no atom moved. All the others leave it out.", "The hull is built from a list of measured and predicted phases of these elements, in the same method. Most of those were relaxed by a learned potential and then loosely by DFT, which in a few left the potential's cell as it was.", "In our tests the cohesive energies of 22 transition metals missed by 0.4 eV per atom on average, and a compound carries its elements' errors in proportion.", "The states at the Fermi level are averaged over about 0.1 eV.", "A label such as Ta1 counts that element's sites, in the structure's order.", "The formation energy is relative to bcc Ta and bcc Nb.", "Our list of phases has no other structure of this formula, so none was compared."], "structure": {"cell": {"a": 3.304, "c": 16.508}, "sites": [["Ta", "2a", 0, 0, 0], ["Ta", "4e", 0, 0, 0.1995], ["Nb", "4e", 0, 0, 0.4]], "relaxed_in": "r²SCAN", "before_relaxation": {"source": "a calculated one from the Alexandria database", "space_group": "I4/mmm", "cell": {"a": 3.31, "c": 16.63}, "sites": [["Ta", "2a", 0, 0, 0], ["Ta", "4e", 0, 0, 0.1997], ["Nb", "4e", 0, 0, 0.4]]}}, "values": {"formation_energy_eV_per_atom": 0.002, "energy_above_hull_meV_per_atom": 9, "cohesive_energy_eV_per_atom": 7.34, "band_gap_eV": 0.0, "states_at_fermi_level_per_eV_per_atom": 1.33, "unenhanced_sommerfeld_coefficient_mJ_per_K2_per_mol_of_atoms": 3.14, "density_g_per_cm3": 13.43, "volume_Å3_per_atom": 18.02, "magnetic_order": "none", "formation_energy_with_spin_orbit_eV_per_atom": -0.001, "band_gap_with_spin_orbit_eV": 0.0, "states_at_fermi_level_with_spin_orbit_per_eV_per_atom": 1.37, "dimensions_of_bonding": 3, "is_polar": false, "nearest_neighbours_Å": {"Ta–Nb": 2.86}, "neighbours": {"Ta1": "8 Nb at 2.86 Å and 6 Ta (2 at 3.29 and 4 at 3.30 Å)", "Ta2": "5 Nb (4 at 2.86 and 1 at 3.31 Å) and 9 Ta (4 at 2.87, 1 at 3.29 and 4 at 3.30 Å)", "Nb": "9 Ta (8 at 2.86 and 1 at 3.31 Å) and 5 Nb at 3.30 Å"}, "lowest_mixture_of_other_formulas": [{"formula": "Ta2Nb3", "space_group": "C2/m", "share_of_atoms": 0.667, "formation_energy_eV_per_atom": -0.005, "structure_is_by_analogy": true}, {"formula": "Ta", "space_group": "P-42_1m", "share_of_atoms": 0.333, "formation_energy_eV_per_atom": -0.01, "lies_below_the_elements_reference": true, "structure_is_from": "the Materials Project"}], "energy_above_that_mixture_meV_per_atom": 9}, "notes_on_the_results": {"notes": ["The relaxed crystal is itself among the listed phases, one from Alexandria.", "No lower state came from starting with parallel or opposed spins. The first, coarse run had moments, which died in the relaxation."]}, "run_times": {"relaxation_and_ground_state": ["The learned potential PET-MAD, first guess at the structure, which DFT may not use (5 atoms): 11 s on 4 vCPUs (AMD EPYC).", "r²SCAN single point, 16 runs: from 5 s (5 atoms, 100 k-points, spin-polarised) to 37 s (10 atoms, 256 k-points, spin-polarised, light settings) on 4 vCPUs, summing to 2.7 min.", "r²SCAN single point (10 atoms, 288 k-points, spin-polarised, light settings): 14 s on 16 vCPUs (AMD EPYC).", "r²SCAN relaxation, 2 runs (5 atoms): 8 s (512 k-points, spin-polarised, 5 steps) and 10 s (1,125 k-points, 4 steps) on 16 vCPUs (Intel Xeon).", "r²SCAN relaxation (5 atoms, 512 k-points, spin-polarised, 5 steps): 17 s on 4 vCPUs (Intel Xeon 6975P-C).", "r²SCAN single point with band energies (5 atoms, 576 k-points, bands at 218 k-points): 21 s on 4 vCPUs (Intel Xeon Platinum 8488C).", "r²SCAN single point with density of states (5 atoms, 243 k-points, 1,944-point k-mesh for the density of states): 22 s on 4 vCPUs (AMD EPYC 7R43).", "r²SCAN+SOC single point with density of states (5 atoms, 243 k-points, 1,944-point k-mesh for the density of states): 7 s on 16 vCPUs (AMD EPYC).", "Together these used 26 vCPU-minutes."]}}